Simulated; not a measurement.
{"property": "charge levels of a point defect", "host": "litharge-type SnO", "formula": "SnO", "space_group": "P4/nmm", "defect": "an interstitial H", "symbol": "H_i", "method": "The defects' values and the gaps are calculated by DFT, and not measured. The main ones are the hybrid HSE06's, with r²SCAN's beside them where those were obtained. The program is the DFT code, a plane-wave PAW code, at 420 eV, with one mean-value k-point in each supercell. In every functional the cell is held at r²SCAN's lattice, and the host's sites and the distances between them are r²SCAN's. At each charge r²SCAN relaxed many starts in the small cell (sites, bonds made or broken, spins and random moves), and the best of those in the main cell. HSE06 then relaxed the best few at the charges that might be stable, with further starts where a carrier might settle on one atom. Charged cells have Kumagai and Oba's correction (Phys. Rev. B 89, 195205), by our own code, with the static permittivity. Band edges are the perfect crystal's in the same functional, a hybrid's from a coarse mesh plus r²SCAN's change to a fine one, and they aren't shifted to the measured gap. As a check of the size, r²SCAN's lowest structures were relaxed again in the large cell. There is no spin–orbit coupling, dispersion term or vibrational energy. Each run's spin is collinear and fixed. Open shells with no net spin were tried only on dangling bonds in a covalent crystal, or where some moments had turned over by themselves. Holes on separate anions were mostly tried only with parallel spins, so their net spin is undecided.", "known_error": "Against 60 measured levels of pairs, most of them in Si and none a deep one in an oxide, this method's HSE06 missed by 0.09 eV on average and by at most 0.42, so close levels or spins may be in the wrong order, and 14 of the 60 came out metastable or at or beyond a band's edge. Against 18 measured binding energies HSE06 missed by 0.21 eV on average and by at most 0.74, nearly always binding too strongly. Other functionals' values weren't checked against measurements. Levels in wide-gap oxides and nitrides are probably less sure, since they move with the share of exact exchange. The large cell moved about 95% of r²SCAN's levels and bindings by 0.09 eV or less, though it tends to move a layered host's further. Searching 61 defects again, with three times the random moves, found a lower state in HSE06 for 5 of them, by 0.2 to 0.5 eV, and at 7 of 183 stable charges.", "definitions": "Each charge has the lowest sites, shape and spin that were found for it, so a level may join states on unlike sites. Levels are thermodynamic. Stable charges, structures and unlabelled values are HSE06's. A level at or just beyond an edge is of a localised state, and may lie inside the real gap, above all where HSE06's is too narrow. Another functional's values are for the same charges, from its own valence band, and may lie outside its own gap. They're left out where no such state was obtained in it, or its lowest isn't counted. A state isn't counted if a carrier has over 30% of its weight spread on the far half of the atoms, so shallow, hydrogen-like levels are missing, and such a donor or acceptor shows as charged across the gap. Nor is one in which the host breaks down at an extreme charge, by joining its anions with more holes than the parts bring or by further atoms leaving their sites, though most that have a milder charge's shape do count, as do most pairs with v_O at +2. Such states weren't searched in full. A state's energy is its cell's less the perfect cell's, with its electrons exchanged at the valence band's top and no reservoir for its atoms. Its nearest atoms are in Å from its middle. An atom's moment is the spin in its share of the cell, which can be a neighbour's dangling bond's. A small v is a vacancy.", "notes_with_values_in_HSE06_unless_they_name_another_method": [], "band_gap_eV": {"HSE06": 0.61, "r2SCAN": 0.37}, "stable_charges_in_HSE06": [1], "charge_transition_levels": [], "levels_at_or_just_beyond_an_edge_in_HSE06": [{"transition": "(+1/-1)", "above_valence_band_eV": {"HSE06": 0.71, "r2SCAN": 0.43, "r2SCAN_in_the_large_cell": 0.43}, "below_conduction_band_in_HSE06_eV": -0.1}], "states": [{"method": "HSE06", "charge": 1, "stable_for_fermi_levels_eV": [0.0, 0.61], "net_spin_μB": 0, "structure": "One H lies between the sites, with 1 O at 0.98 Å. Of the host's other atoms, these have drawn apart: Sn–O from 2.22 to 3.10 Å.", "energy_eV": {"HSE06": -15.244}, "of_which_Kumagai_Oba_correction_eV": 0.088, "nearest_atoms": ["H 0.00 0.00 0.00", "O -0.62 0.02 0.76", "Sn -1.08 2.22 0.27", "Sn -1.11 -2.22 0.27", "Sn 0.78 -0.05 -2.42", "Sn 0.76 -0.01 2.52", "O 0.71 -2.06 1.52", "O 0.80 2.07 1.49", "O 2.58 -0.04 1.47"], "next_state_found": {"method": "HSE06", "higher_by_eV": {"HSE06": 0.06}, "net_spin_μB": 0, "structure": "One H lies between the sites, with 1 Sn at 1.70 Å."}}, {"method": "HSE06", "charge": 0, "stable_for_fermi_levels_eV": null, "net_spin_μB": 1, "structure": "One H lies between the sites, with 2 Sn at 1.98 to 2.00 Å. Its largest moments, in μB, are 0.19 on Sn, 0.18 on H and 0.18 on Sn.", "energy_eV": {"HSE06": -14.201}, "of_which_Kumagai_Oba_correction_eV": 0}, {"method": "HSE06", "charge": -1, "stable_for_fermi_levels_eV": null, "net_spin_μB": 0, "structure": "One H lies between the sites, with 2 Sn at 1.95 Å.", "energy_eV": {"HSE06": -13.825}, "of_which_Kumagai_Oba_correction_eV": 0.078}], "search": {"charges_tried": [-3, -2, -1, 0, 1], "r2SCAN_relaxations_in_the_small_cell": 293, "r2SCAN_relaxations_in_the_main_cell": 27, "HSE06_relaxations": 9}, "host_crystal": {"lattice": "relaxed in r²SCAN", "primitive_cell_Å": ["3.8076 0.0000 0.0000", "0.0000 3.8076 0.0000", "0.0000 0.0000 4.9395"], "atoms_Å": ["Sn 0.9519 0.9519 1.1471", "Sn 2.8557 2.8557 3.7924", "O 2.8557 0.9519 0.0000", "O 0.9519 2.8557 0.0000"], "static_permittivity_in_r2SCAN_xx_yy_zz": [20.8, 20.8, 11.6], "supercells": {"small": {"atoms": 72, "nearest_image_Å": 11.3}, "main": {"atoms": 120, "nearest_image_Å": 13, "matrix": [[-1, -2, 2], [2, 1, 2], [-2, 3, 0]], "k_point": [0.23, -0.23, -0.25]}, "large": {"atoms": 240, "nearest_image_Å": 17}}}, "run_times": ["search of many r²SCAN relaxations, four at a time, in the small cell, 5 runs (73 atoms): 938 to 1,717 s each on 16 vCPUs (AMD EPYC).", "r²SCAN relaxation, in the main cell, 28 runs: 53 to 539 s each on 8 vCPUs (AMD EPYC).", "HSE06 band edges, in the primitive cell (4 atoms): 7 s on 32 vCPUs (AMD EPYC).", "r²SCAN band edges, in the primitive cell, 2 runs (4 atoms): 6 to 8 s each on 32 vCPUs (AMD EPYC).", "HSE06 relaxation, in the main cell, 10 runs: 6 to 19 s each on one H100.", "r²SCAN relaxation, in the large cell, 4 runs: 5 to 14 s each on one H100."]}